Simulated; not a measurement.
{"title": "Selective deposition: binding and first reactions of SiH₃(NSi₂H₆) [trisilylamine] on bare TiN(100)", "notation": "A star marks what is bound to the surface. NSi₂H₆ is disilylamido.", "series": [{"series": "Selective deposition: SiH₃(NSi₂H₆) [trisilylamine] on each surface", "what_changes": "the surface"}, {"series": "Selective deposition: each precursor on bare TiN(100)", "what_changes": "the precursor"}], "method": {"slab": "The slab was cut from the bulk crystal, with 4 atomic layers. The lowest 2 are held at the bulk's places. For this record DFT relaxed all but the 52 held atoms of the slab's 104 (Ti₅₂N₅₂), in a periodic cell of 10.77 by 10.77 Å at 90° (1.16 nm²) that is 25 Å high.", "dft": "Plane-wave PAW DFT, with a cutoff of 510 eV (around which the plane waves fade out), a 3×3 mesh of k-points centred on Γ, Gaussian smearing of 0.2 eV and a dipole correction. Each gas is one molecule in a box, at the same cutoff. Structures were converged on r²SCAN+rVV10's own forces, to 0.03 eV/Å unless a doubt says otherwise, by our optimiser, in which a learned potential only chooses the next point. Each energy is then a single point with a search for lower electronic states, magnetic ones included. The values in optB88-vdW, rev-vdW-DF2 and RPBE are such single points on r²SCAN+rVV10's structures, and not those methods' own minima or saddles. RPBE has no dispersion term, so can put a state that dispersion binds, as it does a large adsorbed molecule, far too high.", "search_for_poses": "Poses of the whole molecule were proposed by the learned potential PET-MAD-S 1.6.0 and another learned potential, from 240 starts and by brief heating. DFT relaxed 6 of the lowest. The bound state is the lowest that stayed whole, of those and of the reactions' own starts, and a lower one may exist.", "search_for_reactions": "The sorts of reaction were chosen by rule, from the molecule's groups and the face's sites. Each was searched with the potential PET-MAD (PET-MAD-S 1.6, learned from r²SCAN without spin), with D3(BJ) added, from many docked starts at a few sites of each kind and from the lowest poses, by climbing from half-made bonds and by driving them. DFT followed the likeliest paths of the likeliest sorts, going by their tops and by how firmly their products are held. A product is its own path's, and a lower one may lie at another site. A saddle has a negative curvature in DFT, and was followed down on both sides. No barrier was searched for between the gas, the bound state and a path's own start. A lower path, or another reaction altogether, may exist.", "warnings": "The optimiser's points go through the program's interface for dynamics, which can warn of a trajectory's energy whenever the search jumps to an unrelated structure. A real change of electronic state at a given structure shows against its single point, and is then listed as a doubt.", "states": "All of these are r²SCAN+rVV10's, unless a key names another method. An atom's number is its place in the cell, and a bonded neighbour is any atom within about 1.3 times the sum of the covalent radii, which at a saddle can be a mere contact. Energies count from the surface before the step, with any arriving gas far away. An imaginary wavenumber is from DFT's curvature along a direction that the optimiser's model gave, so its size is a lower limit. Where a molecule has no bound empty level, its LUMO is a state of its box. A d band's centre is taken from 10 eV below the Fermi level to 5 eV above. The dipole is the whole cell's, and is positive where its positive end is on top. Lists of vibrations hold the other atoms still, and so can give a smaller imaginary one. Positions are those of the molecule and the atoms that hold it, with the vacuum along +z."}, "known_errors": ["This method's transition states missed our check against measurements: r²SCAN+rVV10 put 18 of 19, mostly of small molecules on silicon and metals, lower against the gas than experiments do, and was off by 0.38 eV on average (76% of their mean size, or 3.7 decades in a rate at 250 °C), and rev-vdW-DF2 by 0.30 eV (59%). A second check judged r²SCAN+rVV10's mean errors by pass marks that we fixed beforehand. Its measurements are mostly of small molecules, and its desorptions mostly of weakly bound ones, near 200 K. The 55 free-energy barriers to desorption from metals were 22% off, mostly too high, which passes, but is no better than guessing one value for all (rev-vdW-DF2 was 30% off, mostly too low, and misses). Without Au and Ag r²SCAN+rVV10's error is 32%, which would miss. The 31 on bare oxides and graphite were 18% off, which passes (rev-vdW-DF2 was 29% off, and misses). The 20 prefactors of desorption were 1.5 decades off, mostly too high, which only just passes, but is no better than guessing one value for all. The 16 free-energy barriers to a first reaction on metals were 26% off, mostly too low, which misses (rev-vdW-DF2 was 26% off, mostly too low, and misses). The 14 free-energy barriers to a layer's decomposition on metals were 51% off, mostly too high, which misses, and is no better than guessing one value for all (rev-vdW-DF2 was 50% off, and misses). The worst was four times too high, in a perfect layer that left its fragments no free site, and 3 more layers gave no value. The 10 chances that a precursor reacts at a collision were 4.2 decades off, too high in 8, which misses, and is no better than guessing one value for all (rev-vdW-DF2 was 4.0 decades off, too high in 8, and misses). About half of those references are our estimates from the dose that saturates a face, whereas the calculation is for its best site. The 12 chances that H₂ or CH₄ reacts at a collision with a metal were 1.6 decades off, too high in 12, which passes (rev-vdW-DF2 was 1.0 decades off, too high in 10, and passes). The 43 full layers' densities were 27% off, which misses. On metals the outcome was right for 42 of 43 molecules that react on heating, and 18 of 27 that leave whole, which misses. Another 5 of its slowest cases hadn't ended. No rate was checked for a precursor of Mo, Ru or Hf, on a native oxide, or for any precursor on a layer.", "In r²SCAN+rVV10, 39 bound states moved by 0.02 eV on average (1% of the binding), and by 0.2 eV at most. The tops of 34 fastest reactions moved by 0.11 eV (11% of the barrier): four were lower by 0.1 to 0.5 eV, and three were higher, the worst by 0.8 and 1.2 eV. Once a slower reaction's top fell by 0.5 eV, which made it the fastest. Both searches share their potentials and their rules for sites, so they can miss the same path.", "Outside the rates, energies are electronic ones, extrapolated to no smearing, with no zero-point, thermal or entropy terms and no spin–orbit coupling. They hold for this slab and coverage, and the slab's size wasn't varied for this case.", "The face is one ideal slab, without steps, defects or impurities other than any that its description names, and it carries one such molecule in each cell.", "These are calculated steps on ideal slabs, and no forecast of whether or where a film grows, even where the methods agree. A rule that we built on such steps called 22 of 50 published cases of selective deposition rightly (44%), where always saying “no selectivity” gets 25."], "binding": {"value": {"quantity": "adsorption energy, which is negative where it binds. With its sign turned it's the barrier to desorption, if none lies in the way of adsorption", "eV": {"r²SCAN+rVV10": -1.9, "optB88-vdW": -1.6, "rev-vdW-DF2": -1.55, "RPBE": 0.19}, "agreement": "The slab's 3 methods with dispersion agree on the sign, and span 0.35 eV, or 18% of r²SCAN+rVV10's value. RPBE, without dispersion, has the opposite sign to r²SCAN+rVV10."}, "relaxed_poses_above_the_lowest_in_r²SCAN+rVV10_eV": "0.00, 0.00, 0.00, 0.03, 0.63, 0.67. These are the relaxations' own energies, before any search for a lower magnetic state.", "held_by": "1 bond between its Si and the face's N, 2 bonds between its H and the face's Ti and 1 bond between its N and the face's Ti", "shortest_distances_Å": {"its Si to the face's N": 1.75, "its H to the face's Ti": 1.98, "its N to the face's Ti": 2.41}, "its_most_stretched_bond": "Si–H, by 10%", "states": {"the surface alone": {"bonded_neighbours_Å": {"Ti81": "N68 2.00, N103 2.12, N94 2.12, N98 2.12, N102 2.12", "N102": "Ti80 2.12, Ti89 2.12, Ti81 2.12, Ti79 2.12, Ti54 2.16"}, "bader_charges_e": {"Ti81": 1.84, "N102": -1.78}, "work_function_eV": 2.79, "d_band_centres_from_the_fermi_level_eV": {"Ti81": 0.6}, "dipole_e_Å": -0.14}, "the free molecule": {"bonded_neighbours_Å": {"Si105": "H108 1.48, H107 1.48, H106 1.48, N110 1.73"}, "bader_charges_e": {"Si105": 2.91}, "homo_lumo_gap_eV": {"r²SCAN+rVV10": 5.72}}, "the bound molecule": {"bonded_neighbours_Å": {"Ti81": "N103 2.02, N68 2.03, N94 2.11, N98 2.13, N102 2.25, N110 2.41", "N102": "Si105 1.75, Ti54 2.16, Ti80 2.21, Ti89 2.21, Ti79 2.22, Ti81 2.25", "Si105": "H106 1.50, H107 1.63, H108 1.63, N102 1.75, N110 1.83"}, "bader_charges_e": {"Ti81": 1.82, "N102": -2.09, "Si105": 2.97, "sum over the atoms from the gas": 0.05}, "work_function_eV": 3.05, "dipole_e_Å": -0.33}}, "vibrations": {"method": "r²SCAN+rVV10, harmonic, with imaginary wavenumbers written as negative", "moving_atoms": "H9N2Si3", "zero_point_energy_less_the_reactants_eV": 0.07, "wavenumbers_per_cm": [2262, 2260, 2211, 2194, 2083, 2074, 2073, 1544, 1539, 1280, 1268, 1032, 1029, 1020, 995, 961, 943, 910, 876, 844, 829, 782, 734, 689, 659, 627, 602, 529, 498, 452, 426, 324, 321, 303, 282, 269, 245, 195, 143, 123, 90, 67]}, "positions_Å": "Ti54 8.70 10.36 10.26; N68 8.29 12.43 10.22; Ti79 9.13 8.17 12.24; Ti80 10.87 10.78 12.31; Ti81 8.27 12.54 12.25; Ti89 6.53 9.93 12.30; N94 10.36 12.85 12.35; N98 6.21 12.02 12.35; N102 8.70 10.34 12.42; N103 7.86 14.52 12.36; Si105 8.67 10.51 14.16; H106 8.90 9.33 15.07; H107 10.27 10.80 14.20; H108 7.08 10.17 14.20; Si109 6.72 12.72 15.21; N110 8.32 12.23 14.64; Si111 9.62 13.29 15.21; H112 5.70 11.65 15.16; H113 6.86 13.18 16.61; H114 6.20 13.93 14.49; H115 10.97 12.70 15.16; H116 9.63 14.62 14.49; H117 9.32 13.66 16.61"}, "reactions": [{"sort": "scission of its Si–H bond", "equation": "SiH₃(NSi₂H₆) → SiH₂(NSi₂H₆)* + H*", "reacting_bonds": {"where_the_path's_search_began": "over one Ti atom", "bonds_to_break": ["Si105–H108"], "pairs_that_the_search_drew_together": ["Si105–Ti91", "H108–Ti91"]}, "outcome": "One saddle was found on the path.", "values": [{"quantity": "barrier, from the bound molecule to the highest saddle", "eV": {"r²SCAN+rVV10": 1.03, "optB88-vdW": 1.05, "rev-vdW-DF2": 1.08, "RPBE": 1.1}, "agreement": "The slab's 3 methods with dispersion span 0.05 eV, or 5% of r²SCAN+rVV10's value."}, {"quantity": "energy of the highest saddle, from the reactants apart", "eV": {"r²SCAN+rVV10": -0.88, "optB88-vdW": -0.55, "rev-vdW-DF2": -0.47, "RPBE": 1.29}, "agreement": "The slab's 3 methods with dispersion agree on the sign, and span 0.41 eV, or 47% of r²SCAN+rVV10's value. RPBE, without dispersion, has the opposite sign to r²SCAN+rVV10."}, {"quantity": "reaction energy with all the products on the surface, from the reactants apart", "eV": {"r²SCAN+rVV10": -1.28, "optB88-vdW": -0.92, "rev-vdW-DF2": -0.83, "RPBE": 0.91}, "agreement": "The slab's 3 methods with dispersion agree on the sign, and span 0.45 eV, or 35% of r²SCAN+rVV10's value. RPBE, without dispersion, has the opposite sign to r²SCAN+rVV10."}], "states": [{"state": "the path's start", "is": "a minimum", "energy_eV": -1.9, "lengths_Å": {"Si105–H108": 1.51, "Si105–Ti91": 3.38, "H108–Ti91": 2.27}, "bonded_neighbours_Å": {"Ti91": "N78 2.03, N103 2.09, N100 2.11, N101 2.13, N104 2.13", "Si105": "H106 1.47, H107 1.49, H108 1.51, N110 1.77", "H108": "Si105 1.51"}, "bader_charges_e": {"Ti91": 1.83, "Si105": 2.89, "H108": -0.73, "sum over the atoms from the gas": 0.05}, "work_function_eV": 3.04, "dipole_e_Å": -0.33, "other_bonds_since_the_reactants": "Ti79–N110, Ti80–H116, Ti89–H117 and N102–Si111 formed"}, {"state": "the saddle", "is": "a saddle", "energy_eV": -0.88, "lengths_Å": {"Si105–H108": 3.23, "Si105–Ti91": 2.64, "H108–Ti91": 2.2}, "imaginary_wavenumber_per_cm": 344, "bonded_neighbours_Å": {"Ti91": "N100 2.09, N103 2.10, N101 2.20, N104 2.22, N78 2.34, Si105 2.64", "Si105": "H106 1.50, H107 1.50, N110 1.88, Ti91 2.64", "H108": "Ti90 1.89"}, "bader_charges_e": {"Ti91": 1.82, "Si105": 1.76, "H108": -0.49, "sum over the atoms from the gas": -0.77}, "work_function_eV": 3.8, "dipole_e_Å": -0.82, "other_bonds_since_the_reactants": "Ti79–N110, Ti80–H116, Ti89–H117, Ti90–H108 and N102–Si111 formed"}, {"state": "the path's end", "is": "a minimum", "energy_eV": -1.28, "lengths_Å": {"Si105–H108": 4.29, "Si105–Ti91": 2.68, "H108–Ti91": 3.55}, "bonded_neighbours_Å": {"Ti91": "N103 2.10, N100 2.11, N101 2.14, N104 2.14, N78 2.16, Si105 2.68", "Si105": "H106 1.50, H107 1.50, N110 1.89, Ti91 2.68", "H108": "Ti90 1.75"}, "bader_charges_e": {"Ti91": 1.82, "Si105": 1.72, "H108": -0.51, "sum over the atoms from the gas": -0.81}, "work_function_eV": 4.01, "dipole_e_Å": -0.96, "other_bonds_since_the_reactants": "Ti79–N110, Ti79–Si111, Ti80–H116, Ti89–H117, Ti90–H108 and N102–Si111 formed"}], "vibrations_at_its_top": {"method": "r²SCAN+rVV10, harmonic, with imaginary wavenumbers written as negative", "moving_atoms": "H9N2Si3Ti", "zero_point_energy_less_the_reactants_eV": -0.06, "wavenumbers_per_cm": [2233, 2231, 2123, 2112, 2101, 2027, 1506, 1455, 1310, 1297, 1141, 1014, 990, 970, 950, 926, 919, 869, 815, 809, 742, 722, 704, 692, 624, 595, 548, 509, 467, 435, 365, 350, 316, 308, 297, 290, 282, 243, 231, 200, 174, 132, 115, 72, -283]}, "positions_Å": {"the saddle": "N78 7.45 5.79 10.26; Ti79 9.12 8.13 12.26; Ti80 10.85 10.77 12.32; Ti89 6.54 9.94 12.31; Ti90 5.81 3.36 12.39; Ti91 7.38 5.71 12.60; N100 5.33 5.44 12.28; N101 7.02 7.86 12.29; N102 8.69 10.35 12.43; N103 7.93 3.71 12.29; N104 9.53 6.17 12.34; Si105 7.82 7.02 14.86; H106 6.66 7.73 15.48; H107 8.49 6.33 16.02; H108 6.41 4.26 13.94; Si109 10.65 7.93 15.20; N110 9.08 8.37 14.54; Si111 8.71 10.09 14.18; H112 11.19 6.71 14.49; H113 11.68 8.98 15.10; H114 10.53 7.52 16.62; H115 8.48 11.20 15.16; H116 10.31 10.50 14.18; H117 7.09 9.81 14.17", "the path's end": "N78 7.46 5.80 10.25; Ti79 9.15 8.16 12.26; Ti80 10.85 10.78 12.33; Ti89 6.54 9.92 12.31; Ti90 5.77 3.32 12.48; Ti91 7.45 5.80 12.42; N100 5.38 5.40 12.37; N101 7.03 7.89 12.28; N102 8.69 10.36 12.43; N103 7.87 3.74 12.39; N104 9.55 6.19 12.32; Si105 7.83 6.98 14.80; H106 6.66 7.68 15.43; H107 8.49 6.30 15.96; H108 5.73 3.27 14.22; Si109 10.63 7.92 15.20; N110 9.08 8.36 14.52; Si111 8.70 10.08 14.19; H112 11.19 6.70 14.48; H113 11.67 8.97 15.11; H114 10.50 7.50 16.61; H115 8.48 11.18 15.18; H116 10.31 10.50 14.18; H117 7.09 9.81 14.17"}}, {"sort": "scission of its Si–NSi₂H₆ bond", "equation": "SiH₃(NSi₂H₆) → SiH₃* + NSi₂H₆*", "outcome": "DFT joined no sound path from the reactants to the product. Nor did it find a saddle near the proposed top. The path gave no sound product, so that was searched for apart, with the potential, and relaxed by DFT.", "doubts": ["Some of these results are doubtful; see the notes after them."], "values": [{"quantity": "barrier, from the bound molecule to the constrained top", "eV": {"r²SCAN+rVV10": 0.04, "optB88-vdW": 0.0, "rev-vdW-DF2": 0.03, "RPBE": 0.01}, "agreement": "The slab's 3 methods with dispersion span 0.04 eV, about a value near zero."}, {"quantity": "energy of the constrained top, from the reactants apart", "eV": {"r²SCAN+rVV10": -1.86, "optB88-vdW": -1.6, "rev-vdW-DF2": -1.52, "RPBE": 0.19}, "agreement": "The slab's 3 methods with dispersion agree on the sign, and span 0.34 eV, or 18% of r²SCAN+rVV10's value. RPBE, without dispersion, has the opposite sign to r²SCAN+rVV10."}, {"quantity": "reaction energy with all the products on the surface, from the reactants apart", "eV": {"r²SCAN+rVV10": -1.86, "optB88-vdW": -1.61, "rev-vdW-DF2": -1.51, "RPBE": 0.19}, "agreement": "The slab's 3 methods with dispersion agree on the sign, and span 0.35 eV, or 19% of r²SCAN+rVV10's value. RPBE, without dispersion, has the opposite sign to r²SCAN+rVV10."}], "states": [{"state": "the constrained top", "lengths_Å": {"Si105–N110": 2.33, "Si105–N102": 1.74, "N110–Ti81": 2.2}, "bonded_neighbours_Å": {"Ti81": "N103 2.03, N68 2.09, N94 2.12, N98 2.13, N110 2.20, N102 2.22", "N102": "Si105 1.74, Ti81 2.22, Ti79 2.24, Ti89 2.25, Ti80 2.25, Ti54 2.25", "Si105": "H108 1.49, H107 1.49, H106 1.59, N102 1.74, N110 2.33", "N110": "Si109 1.72, Si111 1.72, Si105 2.33, Ti81 2.20"}, "bader_charges_e": {"Ti81": 1.9, "N102": -2.12, "Si105": 2.87, "N110": -2.26}, "work_function_eV": 3.2, "dipole_e_Å": -0.43}, {"state": "the settled product", "bonded_neighbours_Å": {"Ti83": "N70 2.00, N96 2.10, N95 2.11, N92 2.12, N104 2.13", "N92": "Ti80 2.11, Ti84 2.12, Ti83 2.12, Ti79 2.14, Ti58 2.14", "Si105": "H108 1.49, H106 1.49, H107 1.56, N102 1.73, Ti79 2.75", "N110": "Si109 1.71, Si111 1.71, Ti81 2.17"}, "bader_charges_e": {"Ti83": 1.83, "N92": -1.76, "Si105": 2.87, "N110": -2.24}, "work_function_eV": 3.23, "dipole_e_Å": -0.45}], "notes_on_the_results": {"doubts": ["Its top is no saddle, but a structure on the way that stands in for one, so it's rough.", "The path's end isn't the equation's product, since Si105–N110 formed again as it relaxed."]}}], "rates": {"about": "Rates are by transition-state theory, from each named method's energies on r²SCAN+rVV10's structures, with a value for each temperature. The spread is the range of the methods' logarithms. rev-vdW-DF2 and optB88-vdW are close kin, so their agreement shows little. Gases are ideal, with their translation, rigid rotation, symmetry number and spin. Calculated vibrations are r²SCAN+rVV10's harmonic ones, of the whole molecule and of the surface's light atoms that it engages. A small imaginary one counts as real, and any under 50 cm⁻¹ is raised to that. Estimated vibrations come from a rule of ours, which turns a gas's rigid motions into soft vibrations and is fitted to calculated ones, so their prefactors are only typical ones. On 919 calculated states, most of them outside that fit, it misses the free energy's thermal part by 12% on average (about 13-fold in a rate at 280 °C), and by far more with bulky ligands, so it's shifted to match a like calculated state where there is one. Every site is taken to cover 0.2 nm², to match the calculated one, to ignore its neighbours and to trap each molecule that strikes it while it's empty. Desorption follows from that by detailed balance. “At once” marks a constant over kT/h, about 10¹³ s⁻¹, where this theory fails and no spread is given. A reaction's rate is how fast an unreacted site is converted for good, if that were its only reaction. A product can fall back until its by-product leaves, or until a further step uses it up, which is assumed to take a second. Only the time that a site spends unreacted is counted, so a rate can exceed that step's. An H atom that splits off an arriving molecule on a metal is assumed not to return. The rate includes the wait for a molecule, so it can't exceed the collisions, and methods that all reach that limit may still differ on the barrier. Tunnelling, other conformers and a weakly bound molecule's free gliding are left out, so the spread isn't the whole error. These are single steps on an ideal face, and not rates of growth.", "celsius": [150, 250, 350, 450], "gas_pressure_Pa": 10, "log10_collisions_with_a_site_per_second": [4.4, 4.3, 4.3, 4.3], "the_whole_molecule": {"vibrations": "calculated", "entropy_of_adsorption_J_per_mol_K_at_250_C_and_1_bar": -240, "desorption": {"log10_prefactor_per_second_at_250_C": 20.7, "arrhenius_activation_energy_eV_at_250_C": {"r²SCAN+rVV10": 1.84, "rev-vdW-DF2": 1.49, "optB88-vdW": 1.53}, "log10_rate_constant_per_second": {"r²SCAN+rVV10": [-1.2, 3.0, 5.8, 7.8], "rev-vdW-DF2": [3.0, 6.4, 8.6, 10.3], "optB88-vdW": [2.4, 5.9, 8.3, 9.9], "spread": [4.2, 3.4, 2.8, 2.5]}}, "log10_share_of_sites_taken_if_it_did_not_react": {"r²SCAN+rVV10": [0.0, 0.0, -1.5, -3.5], "rev-vdW-DF2": [0.0, -2.0, -4.3, -6.0], "optB88-vdW": [0.0, -1.6, -4.0, -5.7], "spread": [0.0, 2.0, 2.8, 2.5]}}, "reactions": [{"equation": "SiH₃(NSi₂H₆) → SiH₂(NSi₂H₆)* + H*", "note": "By r²SCAN+rVV10 at 150 °C its H could return within a second, so its rate holds only if that H is carried off.", "vibrations": "calculated", "over_its_transition_state_from_the_bound_molecule": {"log10_prefactor_per_second_at_250_C": 13.1, "arrhenius_activation_energy_eV_at_250_C": {"r²SCAN+rVV10": 0.92, "rev-vdW-DF2": 0.98, "optB88-vdW": 0.95}, "log10_rate_constant_per_second": {"r²SCAN+rVV10": [2.0, 4.1, 5.6, 6.6], "rev-vdW-DF2": [1.4, 3.6, 5.1, 6.3], "optB88-vdW": [1.8, 3.9, 5.4, 6.5], "spread": [0.6, 0.5, 0.5, 0.3]}}, "log10_reverse_rate_constant_per_second": {"r²SCAN+rVV10": [8.5, 9.4, 10.0, 10.4], "rev-vdW-DF2": [9.1, 9.9, 10.4, 10.8], "optB88-vdW": [8.9, 9.7, 10.2, 10.6], "spread": [0.6, 0.5, 0.4, 0.4]}, "log10_chance_that_a_colliding_molecule_reacts_before_it_leaves": {"r²SCAN+rVV10": [0.0, 0.0, -0.4, -1.2], "rev-vdW-DF2": [-1.6, -2.7, -3.5, -4.0], "optB88-vdW": [-0.7, -2.0, -2.9, -3.5], "spread": [1.6, 2.7, 3.1, 2.8]}, "log10_rate_per_site_per_second_if_it_were_the_only_reaction": {"r²SCAN+rVV10": [2.0, 3.9, 3.9, 3.0], "rev-vdW-DF2": [1.4, 1.6, 0.8, 0.3], "optB88-vdW": [1.8, 2.3, 1.4, 0.8], "spread": [0.6, 2.3, 3.1, 2.7]}}, {"equation": "SiH₃(NSi₂H₆) → SiH₃* + NSi₂H₆*", "note": "A constrained structure stands in for its transition state, so its rate is rough. By r²SCAN+rVV10 at 150 °C its product mostly falls back, so its rate rests on the assumed further step, and would be higher if that is quicker.", "vibrations": "calculated and estimated", "over_its_transition_state_from_the_bound_molecule": {"log10_prefactor_per_second_at_250_C": 13.1, "log10_rate_constant_per_second": {"r²SCAN+rVV10": [11.8, 12.0, 12.2, 12.3], "rev-vdW-DF2": [12.0, 12.2, 12.3, 12.4], "optB88-vdW": [12.3, 12.4, 12.5, 12.6], "spread": [0.5, 0.4, 0.3, 0.3]}}, "log10_rate_per_site_per_second_if_it_were_the_only_reaction": {"r²SCAN+rVV10": [-0.1, 0.0, -1.4, -3.3], "rev-vdW-DF2": [0.0, -1.9, -4.1, -5.7], "optB88-vdW": [0.6, -1.0, -3.4, -5.1], "spread": [0.7, 1.9, 2.7, 2.4]}}]}, "run_times": ["placing of the adsorbate's starts, by geometry alone: 4 s on 4 vCPUs (AMD EPYC).", "relaxations with a learned potential, and not DFT, 2 runs (117 atoms): 2 to 41 s each on one shared H100.", "anneals by molecular dynamics, and relaxations with a learned potential, and not DFT, 2 runs (117 atoms): 37 to 59 s each on one shared H100.", "search for poses with the learned potential PET-MAD-S 1.6.0 and D3 (117 atoms): 1,084 s on 16 vCPUs (Intel Xeon).", "r²SCAN+rVV10 relaxation, with the learned potential PET-MAD choosing the steps, 8 runs (104 to 117 atoms): 114 to 822 s each on 16 vCPUs (AMD EPYC, Intel Xeon).", "r²SCAN+rVV10 single point, with a search for lower electronic states, 10 runs (104 to 117 atoms): 554 to 1,329 s each on 16 vCPUs (AMD EPYC, Intel Xeon).", "r²SCAN+rVV10 relaxation of a molecule in the DFT code, with the learned potential PET-MAD choosing the steps (13 atoms): 54 s on 8 vCPUs (Intel Xeon).", "r²SCAN+rVV10 single point of a molecule in the DFT code, with a search for lower electronic states (13 atoms): 48 s on 8 vCPUs (Intel Xeon).", "search for the step's paths with the learned potential PET-MAD and D3(BJ), 2 runs (117 atoms): 1,921 to 2,055 s each on 16 vCPUs (Intel Xeon).", "r²SCAN+rVV10 search for saddles and their ends in the DFT code, with the learned potential PET-MAD choosing the steps, 2 runs (117 atoms): 1,583 to 2,553 s each on 32 vCPUs (Intel Xeon).", "r²SCAN+rVV10 search near a path's top in the DFT code, with the learned potential PET-MAD choosing the steps, 2 runs (117 atoms): 638 to 789 s each on 16 vCPUs (Intel Xeon).", "rev-vdW-DF2 single point, with a search for lower electronic states, 7 runs (104 to 117 atoms): 340 to 510 s each on 16 vCPUs (AMD EPYC, Intel Xeon).", "optB88-vdW single point, with a search for lower electronic states, 7 runs (104 to 117 atoms): 279 to 1,135 s each on 16 vCPUs (AMD EPYC, Intel Xeon).", "RPBE single point, with a search for lower electronic states, 7 runs (104 to 117 atoms): 332 to 1,683 s each on 16 vCPUs (AMD EPYC, Intel Xeon).", "search for the lowest product with the learned potential PET-MAD and D3(BJ) (117 atoms): 424 s on 16 vCPUs (AMD EPYC).", "rev-vdW-DF2 single point of a molecule in the DFT code, with a search for lower electronic states (13 atoms): 73 s on 8 vCPUs (Intel Xeon).", "optB88-vdW single point of a molecule in the DFT code, with a search for lower electronic states (13 atoms): 73 s on 8 vCPUs (Intel Xeon).", "RPBE single point of a molecule in the DFT code, with a search for lower electronic states (13 atoms): 40 s on 8 vCPUs (Intel Xeon).", "rev-vdW-DF2 single points on 3 structures in the DFT code, with a search for lower electronic states (117 atoms): 2,353 s on 16 vCPUs (Intel Xeon).", "optB88-vdW single points on 3 structures in the DFT code, with a search for lower electronic states (117 atoms): 3,562 s on 16 vCPUs (Intel Xeon).", "RPBE single points on 3 structures in the DFT code, with a search for lower electronic states (117 atoms): 1,217 s on 16 vCPUs (Intel Xeon).", "r²SCAN+rVV10 search for saddles and their ends in the DFT code, with the learned potential PET-MAD choosing the steps, 2 runs (117 atoms): 2,538 to 6,795 s each on 16 vCPUs (Intel Xeon).", "r²SCAN+rVV10 force constants by finite differences in the DFT code, 7 runs (104 to 117 atoms): 295 to 12,100 s each on 16 vCPUs (AMD EPYC, Intel Xeon).", "r²SCAN+rVV10 force constants by finite differences in the DFT code (13 atoms): 1,995 s on 8 vCPUs (Intel Xeon)."]}